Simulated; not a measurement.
{"formula": "SrDyAgSe3", "space_group": "P2_1/m", "property": "effective masses", "method": {"name": "r²SCAN+rVV10 without spin–orbit coupling or phonons, as the bare bands' conductivity masses, averaged over each edge's carriers at 300 K", "program": "Our DFT code and BoltzTraP2 26.3.1", "known_error": "We have no test with 4f electrons in the core, and in our tests against HSE06 with spin–orbit coupling, r²SCAN's mean masses were 8% off for the electrons of 12 semiconductors and 13% off for the holes of nine, which were mostly too light."}, "notes": ["A carrier's mass is the harmonic mean over directions.", "The distance to the next band is the least at one k-point, among the states within 0.1 eV of the edge.", "Real 4f levels, which are left out, can lie within the gap, and then take the place of a band edge.", "Coordinates of k are in the reciprocal axes of the conventional cell.", "The remaining notes are on the crystal's structure and ground state.", "Dy is calculated as trivalent, with its 4f electrons held in the core, so their moment and levels are left out. Its PAW file is pslibrary's, regenerated with an added f projector that was set by agreement with VASP.", "r²SCAN+rVV10 puts Cu's and Ag's filled d levels too high, so such a compound's gap is typically 0.6 to 1.1 eV too narrow, and can close."], "structure": {"cell": {"a": 8.355, "b": 4.141, "c": 9.246, "beta": 104.59}, "sites": [["Ag", "2e", 0.0899, 0.25, 0.0851], ["Sr", "2e", 0.2014, 0.25, 0.7445], ["Dy", "2e", 0.6777, 0.25, 0.6651], ["Se", "2e", 0.0961, 0.25, 0.3711], ["Se", "2e", 0.5611, 0.25, 0.3447], ["Se", "2e", 0.7375, 0.25, 0.9829]], "relaxed_in": "r²SCAN+rVV10", "starting_structure": "a calculated one from the Alexandria database"}, "values": {"electron_mass_mₑ": 0.44, "electron_masses_by_direction_mₑ": {"along b": 0.31, "at 5° from a": 0.33, "at 5° from the normal to the ab plane": 2.0}, "electron_density_of_states_mass_mₑ": 0.56, "effective_density_of_conduction_states_at_300_K_per_cm3": 1e+19, "conduction_bottom_at": "zone-boundary point k = (0, 0, 0.5)", "distance_to_the_next_conduction_band_eV": 0.39, "hole_mass_mₑ": 0.83, "hole_masses_by_direction_mₑ": {"along b": 0.33, "at 5° from the normal to the bc plane": 2.1, "at 5° from c": 8.4}, "hole_density_of_states_mass_mₑ": 1.5, "effective_density_of_valence_states_at_300_K_per_cm3": 4.5e+19, "valence_top_at": "Γ", "distance_to_the_next_valence_band_eV": 0.21}, "ground_state": {"method": "r²SCAN+rVV10", "program": "our DFT code", "energy_above_hull_meV_per_atom": 0, "magnetic_order_without_4f_moments": "none"}, "run_times": {"this_property": ["Our DFT code, r²SCAN+rVV10 single point with band energies, 6 runs (12 atoms, 36 k-points): from 16 s (bands at 52 k-points) to 31 s (bands at 320 k-points) on 16 vCPUs, summing to 2.1 min.", "BoltzTraP2, band interpolation and Boltzmann transport (12 atoms, 5 bands, 686 irreducible k-points): 20 s on 4 vCPUs (Intel Xeon).", "Together these used 35 vCPU-minutes."]}}